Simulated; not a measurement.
{"formula": "K2PbO3", "space_group": "Cmc2_1", "property": "second-order optical susceptibility", "method": {"name": "r²SCAN perturbation theory to third order, for the electrons at low frequency with the ions held", "program": "The DFT code, with our own scripts for the figures over directions", "known_error": "In our tests on 17 crystals with gaps over 1.5 eV in r²SCAN, a main entry was typically 15% from the one measured with infrared light and at worst 3 times it, in NaNO₂, and small entries were far rougher."}, "notes": ["The response has local fields but no excitons, and keeps r²SCAN's own gap, which is about 1.8 eV on its k-mesh, though a mesh can miss the band edges.", "d is half of χ⁽²⁾, in Voigt's notation with x, y and z along a, b and c. Symmetry, and Kleinman's at low frequency, gives the entries that aren't listed, and all change sign in the inverted crystal.", "A powder's d is Kurtz and Perry's root mean square over orientations, which ignores phase matching. The largest d is a size, without its sign.", "Where a cation has a lone pair, as Pb, Bi and Sn can, r²SCAN can greatly overstate the polar distortion, as it did in PbTiO₃ and Sn₂P₂S₆.", "The tests that give the known error had no compound of Pb.", "The values leave out spin–orbit coupling.", "The remaining notes are on the crystal's structure and ground state.", "A real form can lie above another if it is made at high pressure or temperature. DFT can also misrank two forms, as r²SCAN puts rutile above anatase, and hcp Co above bcc.", "The gap in r²SCAN is typically 20 to 30% too narrow, by our tests."], "structure": {"cell": {"a": 10.632, "b": 6.966, "c": 6.007}, "sites": [["K", "8b", 0.1627, 0.1381, 0], ["Pb", "4a", 0, 0.4007, 0.4679], ["O", "4a", 0, 0.1251, 0.3581], ["O", "8b", 0.1332, 0.4656, 0.733]], "relaxed_in": "r²SCAN", "starting_structure": "a calculated one from the Materials Project"}, "values": {"powder_d_pm_per_V": 4.31, "largest_d_with_pump_and_harmonic_polarised_alike_pm_per_V": 7.15, "light_polarised_for_that_d": "at θ = 57° from z and φ = 90° from x", "d_pm_per_V": {"d32": -6.6, "d33": 2.7, "d31": 2.36}, "refractive_indices_for_light_polarised": {"along a": 1.735, "along b": 1.799, "along c": 2.01}, "miller_ratio_pm_per_V": 0.301}, "ground_state": {"method": "r²SCAN", "program": "dft", "energy_above_hull_meV_per_atom": 29, "magnetic_order": "none"}, "notes_on_the_results": {"notes": ["Miller's ratio is the powder's d over the cube of the mean linear susceptibility. The run bounds its own numerical error at 0.01 pm/V in an entry of d.", "The remaining notes are on the crystal's structure and ground state.", "The crystal lies 29 meV per atom above another structure of this formula, a measured one (COD 1527292) in space group P6_3/mcm."]}, "run_times": {"this_property": ["r²SCAN DFPT Raman tensors and χ⁽²⁾ with their ground state (12 atoms, 4×4×4 k-mesh, 5×5×5 k-mesh for the density and further k-points of its own for the field's response): 52 s on 16 vCPUs (AMD EPYC)."]}}